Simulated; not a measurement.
{"formula": "KGa(PO4)F", "space_group": "Pna2_1", "property": "effective masses", "method": {"name": "r²SCAN without spin–orbit coupling or phonons, as the bare bands' conductivity masses, averaged over each edge's carriers at 300 K", "program": "The DFT code and BoltzTraP2 26.3.1", "known_error": "We have no test on bands as narrow as its holes', whose masses depend strongly on the functional, and whose real carriers often hop as small polarons, while in our tests the electrons' masses of 12 semiconductors were 8% off HSE06's."}, "notes": ["A carrier's mass is the harmonic mean over directions.", "The distance to the next band is the least at one k-point, among the states within 0.1 eV of the edge.", "A density-of-states mass gives the effective density of states at 300 K, and can lie under the conductivity mass where a band isn't parabolic.", "Values are capped at 50 mₑ. A heavier mass is only rough, and the interpolation's noise can make it far too light.", "The remaining notes are on the crystal's structure and ground state.", "The gap in r²SCAN is typically 20 to 30% too narrow, by our tests."], "structure": {"cell": {"a": 12.714, "b": 6.302, "c": 10.464}, "sites": [["K", "4a", 0.1044, 0.1927, 0], ["K", "4a", 0.1209, 0.7744, 0.2562], ["Ga", "4a", 0.1121, 0.495, 0.5546], ["Ga", "4a", 0.2468, 0.7518, 0.8051], ["P", "4a", -0.0002, 0.328, 0.3043], ["P", "4a", 0.1841, 0.0003, 0.5529], ["O", "4a", 0.0112, 0.5312, 0.6845], ["O", "4a", 0.0134, 0.4826, 0.4173], ["O", "4a", 0.0968, 0.8141, 0.8236], ["O", "4a", 0.0987, 0.1904, 0.2874], ["O", "4a", 0.1139, 0.8071, 0.5241], ["O", "4a", 0.1144, 0.1927, 0.5813], ["O", "4a", 0.2417, 0.4514, 0.1662], ["O", "4a", 0.2428, 0.5406, 0.9369], ["F", "4a", 0.2263, 0.48, 0.4258], ["F", "4a", 0.229, 0.5277, 0.6756]], "relaxed_in": "r²SCAN", "starting_structure": "a calculated one from the Materials Project"}, "values": {"electron_mass_mₑ": 0.5, "electron_masses_by_direction_mₑ": {"along c": 0.48, "along a": 0.49, "along b": 0.52}, "electron_density_of_states_mass_mₑ": 0.49, "effective_density_of_conduction_states_at_300_K_per_cm3": 8.6e+18, "conduction_bottom_at": "Γ", "distance_to_the_next_conduction_band_eV": 0.84, "hole_mass_mₑ": 24, "hole_masses_by_direction_mₑ": {"along c": 12, "along a": 37, "along b": "over 50"}, "hole_density_of_states_mass_mₑ": 15, "effective_density_of_valence_states_at_300_K_per_cm3": 1.4e+21, "valence_top_at": "Γ", "distance_to_the_next_valence_band_eV": 0.0}, "ground_state": {"method": "r²SCAN", "program": "dft", "energy_above_hull_meV_per_atom": 0, "magnetic_order": "none"}, "notes_on_the_results": {"notes": ["Holes, whose edge lies at Γ: 12.5 mₑ along c, 36.7 along a and 60 along b, with a harmonic mean of 24.2. Their density-of-states mass, with all bands and valleys, is 14.5 mₑ. At the edge's own wavevector, the next band lies 0.04 eV lower. Among the states within 0.1 eV of the edge, that vertical distance falls to zero."]}, "run_times": {"this_property": ["r²SCAN single point with band energies, 7 runs (64 atoms, 12 k-points): from 16 s (bands at 1 k-point) to 7.9 min (bands at 320 k-points) on 16 vCPUs (AMD EPYC), summing to 21 min.", "BoltzTraP2, band interpolation and Boltzmann transport (64 atoms, 18 bands, 245 irreducible k-points): 7 s on 4 vCPUs (AMD EPYC).", "Together these used 5.5 vCPU-hours."]}}